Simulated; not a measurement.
{"formula": "TbCo2In", "space_group": "Pmma", "property": "orbital make-up of the electronic states", "method": {"name": "r²SCAN, with Löwdin's projections of the states", "program": "our DFT code", "known_error": "In our tests on 61 crystals, our DFT code and VASP agreed within 0.05 eV on a centre and 1 point on a share nine times in ten, but another choice of orbitals often changes a share by 10 to 60% of itself, and typically moves a centre by 0.1 eV, or by 0.3 for an early metal's d and 0.7 for a metal's p."}, "notes": ["Our DFT code projects the states on free atoms' orbitals, made orthogonal by Löwdin's method, and our own script averages over energy, so counts and shares are approximate.", "A shell's centre is the mean energy of the middle 80% of its filled states, over all its element's atoms, and its marks are the means around their 10% and 90% points. Its count includes its share of the bonds, so a formally empty shell has one too.", "Energies are from the Fermi level, and states are counted down to −12 eV, or −17 for Tb 5d, In 5s and In 5p. A shell may have gaps between its marks, so its centre is a mean and needn't be a level. Weight in a distant band can pull a mark far out, and the centre too.", "Densities of states are of both spins, and are converged to about 5%, except beside narrow peaks and in dips. Those at the Fermi level are averaged over about 0.1 eV, so beside a steep edge they take in its tail.", "The rest of the states lies in shells that aren't named, such as most elements' outer s, or in no orbital, as between the atoms. Most metals' empty p shells aren't projected on, so their neighbours' counts and shares take in part of that weight.", "The d shell of Tb is wide enough to take in part of the neighbours' states, so its weight in the filled states and at the Fermi level can be too high.", "These states are calculated without spin–orbit coupling, which would split In 5p.", "The remaining notes are on the crystal's structure and ground state.", "Tb is calculated as trivalent, with its 4f electrons held in the core, so their moment and levels are left out. Its PAW file is pslibrary's, regenerated with an added f projector that was set by agreement with VASP.", "r²SCAN puts the magnetic metals Cr, Fe and Co too low in energy beside many of their compounds, so one that has been made can seem unstable, most of all where that element is among its competing phases.", "r²SCAN can give a metal moments that are too large, or that the real one lacks, and can choose the wrong order."], "caution": "The crystal's structure or ground state is in some doubt; see the notes after the results.", "structure": {"cell": {"a": 4.987, "b": 3.993, "c": 7.292}, "sites": [["Tb", "2e", 0.25, 0, 0.2904], ["Co", "2b", 0, 0.5, 0], ["Co", "2e", 0.25, 0, 0.918], ["In", "2f", 0.25, 0.5, 0.6493]], "relaxed_in": "r²SCAN", "starting_structure": "a calculated one from the Materials Project"}, "values": {"filled_shells": {"Tb 5d": {"electrons_per_atom": 2.3, "centre_eV": -2.46, "lower_mark_eV": -5.8, "upper_mark_eV": -0.4}, "Co 3d": {"electrons_per_atom": 7.7, "centre_eV": -2.74, "lower_mark_eV": -4.4, "upper_mark_eV": -1.1}, "In 5s": {"electrons_per_atom": 1.2, "centre_eV": -6.17, "lower_mark_eV": -8.0, "upper_mark_eV": -2.7}, "In 5p": {"electrons_per_atom": 2.4, "centre_eV": -2.71, "lower_mark_eV": -6.0, "upper_mark_eV": -0.7}}, "states_at_the_fermi_level_per_eV_per_atom": 0.57, "mean_states_per_eV_per_atom_in_ranges_from_the_fermi_level": {"−1.5 to 0 eV": 0.69, "−0.3 to 0 eV": 0.56, "0 to 0.3 eV": 0.68, "0 to 1.5 eV": 0.88}, "shares_at_the_fermi_level_percent": {"Co 3d": 55, "Tb 5d": 26, "In 5p": 11, "In 5s": 1, "the rest": 7}, "states_at_the_fermi_level_per_eV_per_atom_of_its_element": {"Tb 5d": 0.59, "Co 3d": 0.63, "In 5s": 0.022, "In 5p": 0.24}}, "ground_state": {"method": "r²SCAN", "program": "our DFT code", "energy_above_hull_meV_per_atom": 16, "magnetic_order_without_4f_moments": "antiferromagnetic", "kind_of_order_is_decided_in_this_method": false}, "notes_on_the_results": {"notes": ["Within 1.5 eV of the Fermi level the density of states, per eV and atom and averaged over about 0.1 eV, is highest (1.11) at +0.50 eV. Within 1.5 eV of the Fermi level it is lowest (0.56) at −0.05 eV.", "The remaining notes are on the crystal's structure and ground state.", "The magnetic order is undecided, since the lowest states are too close to rank with confidence."]}, "run_times": {"this_property": ["Our DFT code, r²SCAN single point with density of states (16 atoms, 189 k-points, 1,105-point k-mesh for the density of states, spin-polarised): 77 s on 16 vCPUs (AMD EPYC)."]}}